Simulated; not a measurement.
{"material": "amorphous Si₃₈B₃₇H₂₅ at 2.259 g/cm³", "nominal_atomic_percent": {"B": 37.0, "H": 25.0, "Si": 38.0}, "how_its_cells_were_made": "Learned potentials (NEPs) cooled 6 melts of about 120 atoms (starting temperature 2100 to 2300 K) at 4.7 to 19 K/ps, at the stated density. Of several coolings of each, the amorphous one of lowest energy was annealed by the learned potential PET-MAD. The amorphous ones were 6 from NEP89. VASP, in r²SCAN+rVV10 without spin, then relaxed each glass's atoms at 0 K. Springs hindered gas molecules from forming while it was hot. The density is an input. So fast a quench leaves far more dangling bonds than a real film has, and the composition may really crystallise or unmix.", "cell": "Number 2 of 6. One cell's values scatter about the glass's.", "atoms_in_the_cell": {"B": 44, "H": 30, "Si": 46}, "structure": {"method": "A learned potential's quench, last relaxed in r²SCAN+rVV10 by our DFT code.", "cubic_cell_side_angstrom": 10.974, "positions_angstrom": {"B": [[3.03, 1.46, 3.11], [4.12, 2.24, 4.24], [9.35, 0.03, 3.01], [4.54, 6.32, 1.85], [2.17, 0.9, 5.74], [10.4, 8.54, 4.03], [7.82, 0.09, 2.18], [2.38, 2.17, 4.58], [3.56, 1.92, 5.85], [7.57, 9.21, 4.49], [1.73, 6.03, 1.87], [10.33, 9.58, 2.57], [9.98, 5.84, 10.15], [8.93, 8.25, 4.87], [3.02, 6.77, 4.25], [9.19, 10.32, 1.46], [9.34, 9.95, 4.48], [3.72, 0.18, 6.09], [4.95, 1.04, 5.19], [9.05, 8.53, 1.34], [1.65, 5.83, 3.62], [7.13, 5.58, 10.94], [6.87, 9.71, 2.86], [4.61, 0.77, 3.48], [10.23, 7.84, 2.46], [8.52, 2.91, 8.93], [7.76, 7.54, 3.76], [7.87, 10.78, 3.88], [7.37, 8.11, 2.08], [3.18, 5.37, 1.21], [8.31, 5.91, 9.82], [2.63, 10.34, 4.98], [9.57, 7.01, 3.83], [8.69, 7.06, 2.35], [2.15, 7.41, 2.91], [7.65, 9.6, 1.31], [1.8, 0.61, 4.04], [3.89, 7.51, 2.92], [4.36, 10.42, 4.65], [3.19, 10.73, 3.35], [2.38, 4.61, 2.58], [3.02, 7.09, 1.47], [3.17, 5.06, 4.11], [4.59, 6.11, 3.68]], "H": [[7.47, 0.68, 4.57], [4.45, 8.53, 3.01], [7.08, 9.79, 0.27], [1.65, 3.1, 4.61], [8.42, 4.61, 5.84], [9.97, 1.02, 3.14], [0.46, 9.89, 2.21], [1.86, 3.5, 2.37], [0.7, 0.48, 3.64], [8.89, 7.94, 6.01], [9.34, 8.23, 0.19], [9.66, 10.77, 0.49], [2.1, 9.32, 5.28], [0.13, 7.45, 1.8], [0.45, 8.56, 4.63], [10.75, 8.15, 6.83], [0.77, 5.91, 1.18], [3.1, 10.03, 2.29], [6.02, 1.28, 5.62], [2.9, 7.85, 0.55], [5.43, 0.83, 2.63], [5.7, 9.76, 2.82], [4.98, 9.44, 4.76], [4.79, 3.22, 4.04], [9.82, 10.52, 5.42], [3.23, 4.41, 5.09], [2.83, 1.86, 2.01], [3.09, 4.82, 0.16], [1.58, 8.42, 2.99], [6.84, 9.25, 5.44]], "Si": [[6.39, 6.35, 4.53], [0.02, 7.67, 10.0], [8.07, 3.45, 3.11], [9.77, 8.46, 8.1], [6.54, 3.05, 8.69], [10.24, 2.35, 6.07], [7.18, 4.26, 5.06], [8.26, 5.25, 1.62], [3.69, 3.4, 7.17], [1.25, 8.09, 7.62], [5.46, 4.57, 10.13], [6.12, 7.04, 0.93], [4.27, 6.67, 9.43], [0.56, 4.63, 9.58], [7.0, 10.83, 7.4], [10.76, 5.47, 4.36], [9.11, 2.47, 10.79], [4.41, 4.39, 2.55], [2.74, 7.08, 6.16], [5.47, 0.83, 9.05], [2.04, 5.1, 7.2], [2.01, 6.37, 9.29], [10.25, 3.21, 3.83], [3.99, 10.32, 7.85], [9.23, 10.54, 8.98], [7.1, 9.35, 9.25], [1.67, 10.22, 8.44], [5.52, 3.0, 1.02], [3.4, 10.03, 0.41], [1.11, 9.98, 10.68], [7.53, 1.93, 1.49], [8.73, 1.46, 7.59], [3.7, 2.8, 9.43], [4.38, 1.19, 0.07], [5.1, 8.6, 10.47], [0.24, 1.26, 0.05], [10.19, 4.4, 0.69], [0.94, 1.18, 7.28], [6.19, 6.68, 6.8], [4.42, 7.98, 7.49], [1.35, 2.45, 9.31], [0.41, 2.81, 1.84], [9.32, 4.69, 8.43], [5.8, 4.29, 6.91], [10.75, 4.64, 6.57], [7.88, 7.15, 8.33]]}}, "density": {"method": "It's an input.", "g_per_cm3": 2.26}, "pressure": {"method": "The static pressure at that density, in r²SCAN+rVV10 by our DFT code.", "known_error": "It was within 1.5 GPa of VASP's in 19 films. It depends on the quench, and isn't a prediction of a deposited film's stress.", "gpa": 5.2}, "thermal_conductivity": {"method": "Calculated by the harmonic theory of Allen and Feldman, in r²SCAN+rVV10 without spin, by our plane-wave PAW DFT code. That relaxed the cell's atoms again at its volume, to 0.003 eV/Å, and found its force constants by perturbation theory, at 500 eV and the k-point (¼, ¼, ¼). They were interpolated to 4×4×4 wavevectors. The long-ranged forces of the Born charges are left out in this cell, where the filled and empty levels at that k-point, which may be a defect's, lie within 0.5 eV, and the levels there are smeared by 0.05 eV. A mode's diffusivity sums its couplings to the others by the heat flux, and we gave that sum's delta function a Gaussian's standard deviation of 1.6 meV, which is four spacings of the lower half of the modes. The modes have Bose–Einstein statistics, and the structure is frozen at every temperature. Anharmonicity, the long free paths of sound waves, any electrons' heat and a film's interfaces are left out.", "known_error": "It failed its check, and can read far too low. For 17 films of silicon nitride, silicon and carbon at room temperature, it gave a median 0.7 of the measured value, and 0.4 to 1.0 for eight in ten. It told them apart no better than one constant does. Hydrogenated silicon came out at a third of the measured value, and a bulk diamond-like carbon at under a tenth. Three carbon films read 0.8 to 1.5 at room temperature, and 0.4 to 0.9 at 100 K.", "cautions": ["Some of these results are doubtful; see the notes after them."], "at_300_k_w_per_m_k": 0.578, "along_x_y_and_z_at_300_k_w_per_m_k": [0.634, 0.6, 0.5], "by_temperature_w_per_m_k": {"100 K": 0.339, "150 K": 0.443, "200 K": 0.506, "250 K": 0.548, "300 K": 0.578, "400 K": 0.618, "500 K": 0.642, "600 K": 0.657}, "notes_on_the_results": {"cautions": ["In this cell, halving or doubling the Gaussian changes the value at 100 K by 11%."]}}, "run_times": ["r²SCAN+rVV10 relaxation, perturbation theory and Allen–Feldman sums in our DFT code (120 atoms): 669 s on 16 vCPUs (AMD EPYC)."]}